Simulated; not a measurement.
{"material": "amorphous SiO₂/largely crystalline HfO₂ with an oxide layer of 50% Ba and 50% P", "family": "dipole layers between amorphous silica and largely crystalline hafnia", "design": {"dopant": "P", "codopant": "Ba", "share": 50}, "added_cations_1e14_per_cm2": {"Ba": 3.63, "P": 3.63}, "method": "Learned potentials made this structure. NEP89 quenched the two films, and PET-MAD relaxed them, and then, with every mass set to 25 u, melted the middle of the stack at 5000 K, held it at 3200 K for 4.5 ps, cooled it to 1400 K in 9 ps and then to 100 K, and relaxed it. r²SCAN at 500 eV (PAW, Γ point, dipole correction) then relaxed it for up to 12 steps, towards 0.12 eV/Å. Atoms tagged 0 stayed where the potentials put them, and those tagged 2 moved as one body. The undoped stacks' and crystalline oxides' values were calculated beforehand in the DFT code, with the same PAW files. A threshold shift is the vacuum step of a blank, which is the same stack with a layer of HfO₂, less this stack's. In trials with P alone, no chain of bonds joined the silica to the hafnia in 3 of 16 cells. The shift of such a cell is that of two separate faces with the oxide between them, and not of a bonded gate stack.", "check_against_measurements": "This method missed its check: for six elements, differences between mean shifts were 0.32 V off, where 0.25 was allowed and predicting no change gives 0.44. That supports a large change's direction, and not its size. The other quantities are unchecked. No measured shift was compared for Ba. No measured shift was compared for P.", "limits": "There is no silicon channel, gate metal or fixed charge, and the layer was put at the interface by hand. The potentials have no explicit long-range electrostatics. PET-MAD's energies favour large dipoles more than r²SCAN's do, so it probably exaggerates differences between layers. The slab's free faces can set its gap. The melt's height is fixed by an assumed volume for each oxide, which the added thickness mostly repeats.", "note": "This is one small glass. Its step scatters from glass to glass by 0.6 to 1.2 V, depending on the layer, so only the mean of many is a prediction. A state's shares are as the DFT code divides it among the atoms, and another division would give other shares.", "zero_of_the_shifts": "The blank only adds HfO₂ to HfO₂, which should shift nothing, yet its vacuum step lies 0.26 ± 0.05 V from that of the stack with no layer, for an unknown cause. So the zero of these shifts is unsure by about that much, and those from the blank were mostly more negative than the measured ones.", "threshold_shift_of_all_cells_V": {"mean": -0.84, "standard_error": 0.082, "cells": 128, "mean_from_the_stack_with_no_layer": -0.575}, "r2SCAN": {"vacuum_step_hafnia_less_silica_eV": -1.521, "slab_gap_eV": 3.93, "highest_filled_state_shares": {"O": 0.95, "Si": 0.0, "Hf": 0.02, "P": 0.03, "Ba": 0.0}, "lowest_empty_state_shares": {"O": 0.4, "Si": 0.0, "Hf": 0.6, "P": 0.0, "Ba": 0.0}, "threshold_shift_V": 0.107, "largest_force_left_eV_per_angstrom": 0.631, "dopants": {"Ba": {"effective_coordination_number": 6.32, "oxygen_bond_angstrom": 2.716, "share_of_its_oxygens_on_Si": 0.24, "share_of_its_oxygens_on_Hf": 0.56}, "P": {"effective_coordination_number": 3.85, "oxygen_bond_angstrom": 1.537, "share_of_its_oxygens_on_Si": 0.25, "share_of_its_oxygens_on_Hf": 0.38}}, "Si_O_Si_bridges": 44, "oxygens_on_one_Si": 8, "O_O_bonds": 0}, "structure_from_the_learned_potentials": {"cell_angstrom": [10.5, 10.5, 30.0], "elements": "O O O O O Si Si O Si Si Si O Si Si O O O Si O Si Si O O Si Si Si O O O O O Si O O O O O O O O Si O O O Si O O O O O O O O Si O O O Si Si O Si Si Si O Si O Si O O O O O Hf O O O Hf O Hf O O O O O O O Hf O O O Hf Hf O O O O Hf O O O O O O Hf Hf O Hf O Hf O O Hf O O Hf Hf O O Hf O Hf O Hf O Hf O Hf O O Hf O Hf O O Hf O O O O O O O Hf Hf O P O O O Ba O Ba O P O P P O O O O O Ba O Ba O", "tags": "1010110000001111001011010011000100110011101000010101110010110100101101102112222212121122122122212121111111122221112221122112111222121212212112111111111111111111111111", "positions_angstrom": [[9.526, 7.365, 10.74], [6.463, 9.793, 5.27], [7.63, 5.874, 12.297], [7.145, 3.904, 5.651], [7.545, 8.745, 14.659], [9.334, 0.767, 9.038], [5.062, 9.721, 6.108], [4.737, 3.018, 6.194], [2.286, 0.317, 6.188], [1.471, 7.931, 7.457], [6.609, 5.971, 8.543], [3.157, 4.156, 7.924], [3.058, 4.882, 12.293], [8.515, 6.028, 10.884], [1.108, 8.018, 9.056], [4.718, 5.098, 12.342], [5.326, 6.929, 8.169], [5.747, 4.28, 6.386], [3.97, 9.107, 11.509], [3.699, 2.698, 7.384], [0.14, 8.551, 10.254], [4.501, 1.806, 11.237], [3.79, 0.089, 5.552], [3.646, 1.92, 12.624], [8.681, 3.822, 6.219], [6.807, 9.943, 8.537], [9.836, 9.907, 9.799], [6.455, 9.212, 12.441], [4.597, 8.189, 5.998], [6.177, 4.528, 7.937], [0.676, 4.201, 8.563], [3.596, 1.642, 9.882], [8.748, 3.639, 7.839], [8.982, 10.395, 5.331], [2.536, 5.063, 10.656], [7.152, 5.927, 10.006], [1.889, 9.407, 6.899], [8.011, 6.479, 7.822], [9.75, 2.174, 9.754], [7.696, 0.72, 9.013], [2.173, 4.152, 9.298], [4.516, 2.015, 8.603], [4.172, 7.801, 18.972], [9.978, 0.842, 7.547], [9.97, 1.032, 5.931], [5.452, 10.163, 7.647], [8.366, 7.775, 5.508], [2.333, 2.651, 9.892], [2.732, 6.909, 7.204], [1.235, 9.071, 11.385], [0.962, 0.732, 5.324], [5.64, 5.095, 17.072], [9.748, 2.206, 16.916], [2.603, 9.955, 11.384], [9.45, 2.54, 5.572], [2.49, 1.681, 7.061], [5.489, 7.15, 11.218], [7.912, 9.303, 5.849], [5.496, 8.734, 11.191], [6.248, 9.237, 9.869], [9.066, 6.73, 6.563], [5.966, 6.149, 12.395], [4.341, 6.862, 6.859], [4.889, 5.607, 5.954], [4.308, 4.243, 17.15], [9.337, 5.275, 5.881], [9.727, 3.694, 9.147], [2.838, 0.203, 9.946], [0.046, 7.358, 6.893], [2.297, 5.655, 13.498], [9.34, 4.71, 10.38], [7.828, 9.237, 7.483], [9.636, 9.333, 23.19], [9.721, 4.114, 19.162], [2.117, 7.81, 16.04], [0.249, 0.583, 22.91], [6.967, 7.582, 24.281], [5.816, 2.333, 24.72], [4.376, 2.331, 23.201], [3.008, 9.324, 24.663], [9.405, 9.384, 21.022], [0.564, 5.833, 24.726], [0.825, 9.63, 14.856], [5.816, 5.836, 24.72], [0.528, 5.899, 17.356], [9.431, 2.206, 20.953], [6.968, 4.083, 24.286], [3.007, 5.827, 24.674], [3.788, 9.387, 21.009], [0.249, 4.081, 22.914], [9.633, 2.333, 23.193], [10.406, 9.254, 19.155], [2.971, 0.581, 22.715], [5.496, 4.081, 22.904], [3.008, 2.323, 24.679], [5.899, 9.237, 17.383], [9.635, 5.833, 23.189], [6.88, 2.34, 21.024], [0.564, 2.33, 24.73], [6.821, 9.105, 20.498], [9.135, 7.537, 19.019], [4.212, 2.353, 21.052], [9.285, 0.52, 18.954], [5.317, 9.499, 19.161], [1.443, 5.754, 15.511], [1.318, 1.786, 15.376], [5.662, 2.331, 19.435], [5.498, 7.579, 22.895], [4.379, 5.829, 23.2], [2.974, 7.569, 22.714], [8.255, 2.336, 24.658], [7.958, 7.401, 20.659], [1.41, 2.888, 17.646], [4.15, 5.781, 21.12], [1.716, 7.578, 24.3], [1.714, 4.078, 24.306], [8.224, 4.083, 22.701], [1.277, 0.265, 19.423], [3.085, 4.101, 20.552], [8.224, 0.587, 22.701], [6.965, 0.583, 24.284], [9.465, 5.861, 21.086], [2.84, 0.761, 20.558], [8.255, 9.333, 24.651], [0.116, 6.012, 19.195], [1.876, 5.553, 20.041], [8.036, 0.561, 20.596], [2.972, 4.07, 22.722], [0.565, 9.33, 24.727], [4.381, 9.329, 23.192], [1.214, 7.913, 19.81], [1.716, 0.579, 24.302], [4.128, 0.716, 19.024], [0.252, 7.583, 22.906], [8.089, 4.073, 20.506], [5.816, 9.333, 24.714], [8.256, 5.837, 24.653], [3.08, 5.063, 16.488], [8.226, 7.581, 22.698], [7.114, 3.501, 18.79], [6.973, 5.756, 20.44], [5.494, 0.583, 22.899], [0.08, 2.196, 19.126], [3.05, 7.409, 20.505], [10.459, 7.216, 15.147], [0.61, 2.703, 16.311], [2.836, 3.291, 12.64], [4.606, 1.846, 13.966], [5.999, 3.985, 14.495], [4.71, 7.292, 16.36], [4.489, 2.82, 16.242], [3.113, 0.146, 15.714], [6.686, 0.686, 19.048], [5.52, 2.676, 15.004], [0.073, 8.935, 17.116], [6.268, 8.659, 13.909], [0.69, 8.442, 15.741], [5.039, 9.283, 14.517], [5.89, 7.083, 13.768], [0.315, 4.033, 15.539], [2.684, 0.581, 12.609], [1.702, 2.58, 20.395], [8.034, 4.404, 16.47], [6.61, 1.768, 15.503], [8.072, 10.443, 16.483], [4.098, 3.724, 18.732]]}, "structure_after_r2SCAN": {"cell_angstrom": [10.5, 10.5, 30.0], "elements": "O O O O O Si Si O Si Si Si O Si Si O O O Si O Si Si O O Si Si Si O O O O O Si O O O O O O O O Si O O O Si O O O O O O O O Si O O O Si Si O Si Si Si O Si O Si O O O O O Hf O O O Hf O Hf O O O O O O O Hf O O O Hf Hf O O O O Hf O O O O O O Hf Hf O Hf O Hf O O Hf O O Hf Hf O O Hf O Hf O Hf O Hf O Hf O O Hf O Hf O O Hf O O O O O O O Hf Hf O P O O O Ba O Ba O P O P P O O O O O Ba O Ba O", "tags": "1010110000001111001011010011000100110011101000010101110010110100101101102112222212121122122122212121111111122221112221122112111222121212212112111111111111111111111111", "positions_angstrom": [[9.496, 7.33, 10.666], [6.463, 9.793, 5.27], [7.701, 5.835, 12.271], [7.145, 3.904, 5.651], [7.75, 8.698, 14.108], [9.314, 0.756, 9.025], [5.062, 9.721, 6.108], [4.737, 3.018, 6.194], [2.286, 0.317, 6.188], [1.471, 7.931, 7.457], [6.609, 5.971, 8.543], [3.157, 4.156, 7.924], [3.243, 4.664, 12.215], [8.554, 5.971, 10.849], [1.103, 8.015, 9.046], [4.874, 5.002, 12.233], [5.326, 6.929, 8.169], [5.747, 4.28, 6.386], [3.788, 8.806, 11.182], [3.699, 2.698, 7.384], [0.081, 8.526, 10.208], [4.581, 1.548, 11.081], [3.79, 0.089, 5.552], [3.842, 1.64, 12.518], [8.681, 3.822, 6.219], [6.807, 9.943, 8.537], [9.772, 9.866, 9.741], [6.021, 9.331, 12.434], [4.597, 8.189, 5.998], [6.177, 4.528, 7.937], [0.676, 4.201, 8.563], [3.56, 1.531, 9.809], [8.748, 3.639, 7.839], [8.982, 10.395, 5.331], [2.635, 4.926, 10.646], [7.192, 5.792, 9.98], [1.889, 9.407, 6.899], [8.011, 6.479, 7.822], [9.755, 2.148, 9.748], [7.678, 0.738, 8.987], [2.178, 4.087, 9.282], [4.516, 2.015, 8.603], [4.452, 7.292, 18.65], [9.978, 0.842, 7.547], [9.97, 1.032, 5.931], [5.452, 10.163, 7.647], [8.366, 7.775, 5.508], [2.324, 2.574, 9.851], [2.732, 6.909, 7.204], [1.121, 9.049, 11.364], [0.962, 0.732, 5.324], [5.904, 4.613, 16.858], [9.833, 1.85, 16.742], [2.54, 9.817, 11.266], [9.45, 2.54, 5.572], [2.49, 1.681, 7.061], [5.614, 7.122, 11.12], [7.912, 9.303, 5.849], [5.377, 8.682, 11.084], [6.252, 9.236, 9.862], [9.066, 6.73, 6.563], [6.056, 6.106, 12.285], [4.341, 6.862, 6.859], [4.889, 5.607, 5.954], [4.591, 3.742, 16.934], [9.337, 5.275, 5.881], [9.736, 3.664, 9.141], [2.742, 0.129, 9.852], [0.046, 7.358, 6.893], [2.473, 5.368, 13.436], [9.397, 4.664, 10.391], [7.828, 9.237, 7.483], [10.0, 8.734, 22.878], [10.114, 3.508, 18.984], [2.359, 7.172, 16.0], [0.612, -0.016, 22.598], [7.331, 6.983, 23.969], [6.18, 1.733, 24.408], [4.74, 1.732, 22.888], [3.372, 8.725, 24.35], [9.777, 8.796, 20.712], [0.928, 5.234, 24.414], [1.431, 8.963, 14.5], [6.18, 5.237, 24.408], [0.556, 5.249, 17.089], [9.794, 1.585, 20.675], [7.332, 3.484, 23.974], [3.37, 5.228, 24.362], [4.188, 8.793, 20.72], [0.613, 3.482, 22.601], [9.997, 1.734, 22.881], [10.764, 8.675, 18.833], [3.334, -0.018, 22.403], [5.86, 3.482, 22.592], [3.371, 1.724, 24.367], [6.662, 8.275, 17.351], [9.998, 5.234, 22.877], [7.235, 1.738, 20.704], [0.928, 1.731, 24.418], [7.177, 8.563, 20.321], [9.504, 6.983, 18.732], [4.584, 1.742, 20.728], [9.656, -0.06, 18.664], [5.772, 8.859, 18.884], [1.661, 5.202, 15.374], [1.048, 1.019, 15.002], [6.025, 1.731, 19.109], [5.861, 6.98, 22.583], [4.743, 5.23, 22.888], [3.338, 6.97, 22.402], [8.619, 1.737, 24.346], [8.311, 6.839, 20.348], [1.681, 2.088, 17.194], [4.499, 5.194, 20.808], [2.08, 6.979, 23.987], [2.078, 3.479, 23.994], [8.588, 3.484, 22.389], [1.664, -0.349, 19.119], [3.439, 3.506, 20.261], [8.588, -0.012, 22.389], [7.328, -0.016, 23.971], [9.817, 5.303, 20.786], [3.243, 0.142, 20.219], [8.619, 8.734, 24.339], [0.457, 5.436, 18.971], [2.286, 4.958, 19.626], [8.395, -0.038, 20.3], [3.335, 3.471, 22.41], [0.929, 8.731, 24.415], [4.745, 8.73, 22.88], [1.552, 7.313, 19.516], [2.08, -0.02, 23.989], [4.509, 0.079, 18.662], [0.616, 6.984, 22.593], [8.428, 3.487, 20.21], [6.18, 8.734, 24.401], [8.62, 5.237, 24.341], [3.307, 4.533, 16.361], [8.59, 6.981, 22.386], [7.45, 2.942, 18.496], [7.342, 5.184, 20.142], [5.858, -0.016, 22.586], [0.425, 1.608, 18.861], [3.401, 6.82, 20.193], [10.74, 6.723, 14.906], [0.674, 2.088, 15.976], [3.129, 3.065, 12.594], [4.862, 1.417, 13.777], [6.206, 3.581, 14.248], [4.96, 6.792, 16.136], [4.776, 2.344, 16.017], [3.186, -0.086, 15.746], [7.054, 0.087, 18.721], [5.811, 2.253, 14.775], [0.385, 8.549, 16.758], [6.311, 8.637, 13.804], [1.062, 7.898, 15.467], [5.347, 9.15, 14.822], [5.886, 7.075, 13.626], [0.604, 3.45, 15.222], [2.802, 0.369, 12.517], [2.081, 1.979, 20.052], [8.336, 4.047, 16.247], [6.944, 1.397, 15.259], [8.379, 9.977, 16.205], [4.433, 3.124, 18.472]]}, "run_times": ["melt and quench of 2 cells with the learned potential PET-MAD, 64 runs (166 atoms): 2,567 to 7,205 s each on 4 vCPUs (AMD EPYC, Intel Xeon).", "r²SCAN relaxation, 128 runs (166 atoms): 124 to 1,775 s each on 16 vCPUs (AMD EPYC, Intel Xeon).", "HSE06 single point, 4 runs (166 atoms): 391 to 830 s each on 16 vCPUs (AMD EPYC)."]}